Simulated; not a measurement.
{"formula": "Ca3Zn2P4", "space_group": "C2/m", "property": "relaxed structure and formation energy", "method": {"name": "r²SCAN", "program": "dft", "known_error": "On compounds other than oxides and halides in our tests, it missed measured formation enthalpies by 0.06 eV per atom and volumes by 1.6% on average. Its competing phases and elements may have used one too. Put on one zero, their energies agreed within 0.13 meV per atom in nine of ten, but about one magnetic run in fifty ended in another state."}, "notes": ["A learned potential took the relaxation's first steps, and DFT finished it. No distortion of lower symmetry was looked for, except any that an order of spins or orbitals brings, so the crystal may be unstable against one.", "The hull is built from a list of measured and predicted phases of these elements, in the same method. Most of those were relaxed by a learned potential and then loosely by DFT, which in a few left the potential's cell as it was.", "A label such as Ca1 counts that element's sites, in the structure's order.", "The formation energy is relative to fcc Ca, hcp Zn and black P (measured enthalpies usually start from red P or else from white P, which lies higher).", "Our list of phases has no other structure of this formula, so none was compared."], "caution": "Some of these results are doubtful; see the notes after them.", "structure": {"cell": {"a": 15.06, "b": 4.046, "c": 6.514, "beta": 112.95}, "sites": [["Ca", "2a", 0, 0, 0], ["Ca", "4i", 0.1421, 0, 0.571], ["Zn", "4i", 0.3286, 0, 0.0287], ["P", "4i", 0.207, 0, 0.198], ["P", "4i", 0.4933, 0, 0.3223]], "relaxed_in": "r²SCAN", "before_relaxation": {"source": "a calculated one, made by putting other elements into a structure from the Materials Project or the Crystallography Open Database and relaxing it with the learned potential PET-OMat", "space_group": "C2/m", "cell": {"a": 15.129, "b": 4.061, "c": 6.531, "beta": 112.93}, "sites": [["Ca", "2a", 0, 0, 0], ["Ca", "4i", 0.1413, 0, 0.573], ["Zn", "4i", 0.329, 0, 0.0273], ["P", "4i", 0.2067, 0, 0.2003], ["P", "4i", 0.4944, 0, 0.3229]]}}, "values": {"formation_energy_eV_per_atom": -1.017, "energy_above_hull_meV_per_atom": 27, "cohesive_energy_eV_per_atom": 3.54, "band_gap_eV": 0.0, "states_at_fermi_level_per_eV_per_atom": 0.06, "unenhanced_sommerfeld_coefficient_mJ_per_K2_per_mol_of_atoms": 0.15, "density_g_per_cm3": 3.41, "volume_Å3_per_atom": 20.3, "magnetic_order": "none", "dimensions_of_bonding": 3, "is_polar": false, "nearest_neighbours_Å": {"P–P": 2.24, "Zn–P": 2.44, "Ca–P": 2.87}, "neighbours": {"Ca1": "6 P (2 at 2.87 and 4 at 2.95 Å) [CaP₆ octahedron, angles 87 to 93°]", "Ca2": "7 P (1 at 2.95, 4 at 2.98 and 2 at 3.14 Å)", "Zn": "4 P (2 at 2.44, 1 at 2.47 and 1 at 2.48 Å) [ZnP₄ tetrahedron, angles 104 to 113°]", "P1": "3 Zn (2 at 2.44 and 1 at 2.48 Å) and 4 Ca (1 at 2.87, 1 at 2.95 and 2 at 2.98 Å)", "P2": "1 P at 2.24 Å, 1 Zn at 2.47 Å (P–P–Zn 117°) and 6 Ca (2 at 2.95, 2 at 2.98 and 2 at 3.14 Å)"}, "shortest_distances_of_other_pairs_Å": {"Zn–Zn": 3.02, "Ca–Zn": 3.19, "Ca–Ca": 3.49}, "lowest_mixture_of_other_formulas": [{"formula": "Ca2ZnP2", "space_group": "Cmc2_1", "share_of_atoms": 0.476, "formation_energy_eV_per_atom": -1.159, "structure_is_by_analogy": true}, {"formula": "CaZn2P2", "space_group": "P-3m1", "share_of_atoms": 0.318, "formation_energy_eV_per_atom": -0.847, "structure_is_from": "the Materials Project"}, {"formula": "Ca5P8", "space_group": "C2/m", "share_of_atoms": 0.206, "formation_energy_eV_per_atom": -1.081, "structure_is_from": "the Materials Project"}], "energy_above_that_mixture_meV_per_atom": 27}, "notes_on_the_results": {"notes": ["The states at the Fermi level are averaged over about 0.1 eV. Its bands overlap so little that this average may be what gives it most of them, so they and the Sommerfeld coefficient are only rough.", "Through its 6 P, Ca1 shares faces with 2 Ca, edges with 4 Ca and 4 Zn, and corners with 12 Ca (Ca–P–Ca 129 to 144°) and 2 Zn. Through its 7 P, Ca2 shares faces with 4 Ca, edges with 5 Ca and 3 Zn, and corners with 6 Ca and 7 Zn. Through its 4 P, Zn shares edges with 5 Ca and 2 Zn, and corners with 8 Ca and 2 Zn (Zn–P–Zn 112°).", "The relaxed crystal is itself among the listed phases, one from Alexandria.", "No moments survive from a start with parallel spins.", "It has no gap, as the valence and conduction bands overlap, by at least 0.16 eV.", "Its bands, in r²SCAN, touch or overlap only slightly, and that functional can close a real gap."]}, "run_times": {"relaxation_and_ground_state": ["The learned potential PET-MAD, first guess at the structure, which DFT may not use (9 atoms): 11 s on 4 vCPUs (AMD EPYC).", "r²SCAN single point, 2 runs (9 atoms): 8 s (48 k-points, spin-polarised) and 13 s (200 k-points, light settings) on 4 vCPUs (AMD EPYC).", "r²SCAN single point, 2 runs (9 atoms): 9 s (480 k-points) and 9 s (200 k-points, spin-polarised, light settings) on 16 vCPUs (AMD EPYC).", "r²SCAN relaxation, 2 runs (9 atoms): 7 s (120 k-points, 5 steps) and 12 s (243 k-points, 4 steps) on 16 vCPUs (AMD EPYC).", "r²SCAN single point with band energies (9 atoms, 240 k-points, bands at 372 k-points): 12 s on 16 vCPUs (AMD EPYC).", "r²SCAN single point with band energies, 2 runs (9 atoms, 240 k-points): 13 s (bands at 27 k-points) and 21 s (bands at 11 k-points) on 4 vCPUs (AMD EPYC).", "Together these used 17 vCPU-minutes."]}}